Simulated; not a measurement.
{"formula": "Pr2TiO5", "space_group": "Pnma", "property": "refractive index and optical absorption", "method": {"name": "r²SCAN by independent particles, moved to HSE06's gap, without excitons, local fields, phonons or spin–orbit coupling", "program": "our DFT code"}, "notes": ["The 4f electrons of Pr are held in the core, so every transition from or to them is missing, and the real crystal can absorb light below these onsets.", "The onsets share the error of HSE06's gap. In our tests on 35 oxides of early transition metals to which it gave over 4 eV, HSE06's gap was always wider than the measured one, mostly an edge of absorption, by 1.0 eV on average.", "The remaining notes are on the crystal's structure and ground state.", "Pr is calculated as trivalent, with its 4f electrons held in the core, so their moment and levels are left out. Its PAW file is pslibrary's, regenerated with an added f projector that was set by agreement with VASP.", "Pr's filled 4f level can really lie above the anions' bands, and narrow the gap greatly.", "The gap in r²SCAN is usually too narrow, unless a real 4f level lies inside it."], "values": {"refractive_index_at_long_wavelengths": 1.99, "electronic_permittivity": 3.95, "refractive_index_at_589_nm": 2.03, "refractive_index_at_589_nm_by_polarisation": {"along a": 2.03, "along b": 2.02, "along c": 2.04}, "birefringence_at_long_wavelengths": 0.016, "birefringence_at_589_nm": 0.016, "abbe_number": 36, "onset_of_direct_absorption_at_1_per_μm_eV": 5.3, "onset_above_band_gap_eV": 0.14, "onset_of_direct_absorption_at_10_per_μm_eV": 5.49, "direct_absorption_at_589_nm_per_μm": 0, "efficiency_of_an_ideal_solar_cell_0.5_μm_thick_by_direct_absorption_percent": 0.0}, "structure": {"cell": {"a": 10.866, "b": 3.878, "c": 11.531}, "sites": [["Pr", "4c", 0.1031, 0.25, 0.2186], ["Pr", "4c", 0.138, 0.25, 0.5562], ["Ti", "4c", 0.1852, 0.25, 0.8744], ["O", "4c", 0.0264, 0.25, 0.8392], ["O", "4c", 0.2229, 0.25, 0.0338], ["O", "4c", 0.2641, 0.25, 0.3772], ["O", "4c", 0.2695, 0.25, 0.7299], ["O", "4c", 0.4907, 0.25, 0.1036]], "relaxed_in": "r²SCAN", "starting_structure": "a calculated one from the Materials Project"}, "ground_state": {"method": "r²SCAN", "program": "our DFT code", "energy_above_hull_meV_per_atom": 0, "magnetic_order_without_4f_moments": "none"}, "notes_on_the_results": {"notes": ["Every transition is moved up by 1.27 eV, which makes the least direct gap 5.27 eV, as in HSE06. The band gap in HSE06 is 5.16 eV, and without phonons nothing is absorbed between the two.", "The transition across r²SCAN's least direct gap, at Γ, is weak: its Kane energy 2|p|²/m is 0.72 eV, as a mean over polarisations (0.00 along a, 0.00 along b and 2.2 along c). That is summed over the 2 transitions within about 0.03 eV of the lowest. The first transition at that point whose mean Kane energy is 1 eV or more lies 0.30 eV higher.", "Some polarisation reaches 1 per μm at 5.28 eV, and at 5.47 eV all of them do, a spread of 0.20 eV. By axis, it is first reached at 5.47 eV along a, 5.39 eV along b and 5.28 eV along c.", "Up to 12 eV, the mean ε₂, smoothed, has peaks of 2.2 at 5.7 eV, 5.9 at 8.1 eV and 5.9 at 9.2 eV."], "on_the_method": {"known_error": "We have no test with 4f electrons held in the core, and in our tests on 54 other crystals with direct gaps over 1.2 eV, it missed the refractive index measured below the gap by 3% on average."}}, "run_times": {"this_property": ["Our DFT code, HSE06 single point with band energies (32 atoms, 12 k-points, bands at 6 k-points): 6.3 min on 16 vCPUs (AMD EPYC).", "Our DFT code, r²SCAN single point with independent-particle optics, 2 runs (32 atoms, 40 k-points): 53 s (1 k-point for the optics, 117 empty bands) and 16 min (161 empty bands) on 4 vCPUs (AMD EPYC).", "Together these used 2.8 vCPU-hours."]}}